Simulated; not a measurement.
{"formula": "Tl6SI4", "space_group": "P4/mnc", "property": "relaxed structure and ground state", "method": {"name": "HSEsol", "program": "dft", "in_general": "The crystal is relaxed with density functional theory in a plane-wave PAW code, using HSEsol, a hybrid of PBEsol with a quarter of exact exchange at short range, with spin. DFT starts from a learned potential's guess (PET-MAD or PET-OMat) where that lies near the starting structure, and from the starting structure too where the guess goes far. A few collinear magnetic orders are tried wherever a moment survives, and the relaxation keeps the starting symmetry unless such an order lowers it. All this is at 0 K, for perfectly ordered crystals, without zero-point energy, spin–orbit coupling, a Hubbard U or long-range dispersion forces. Here r²SCAN relaxes each crystal first and searches its magnetic orders. HSEsol then relaxes it again on a coarser k-mesh, and its energy is corrected to the usual mesh by the change that r²SCAN shows between the two. In HSE06, where we tested it, that leaves an error of about 2 meV per atom in an insulator, and up to 20 in a metal. Where both functionals give a crystal no moments and a gap of over 0.15 eV, and r²SCAN shows that the coarser mesh displaces its structure, that is corrected in the same way.", "caveats": ["Spin–orbit coupling, which is left out, may narrow this gap. In our tests on 202 insulators with thallium, pooled over methods from PBE and r²SCAN to hybrids and G₀W₀, it took 0.15 eV off the gap in the median, and up to 1.0.", "HSEsol keeps HSE06's screening length, which HSE06's authors chose partly by its agreement with 13 solids' measured band gaps, and this crystal may have been among them."]}, "values": {"volume_Å3_per_atom": 36.56, "density_g_per_cm3": 7.29, "formation_energy_eV_per_atom": -0.594, "band_gap_eV": 1.93, "least_direct_gap_eV": 1.93, "magnetic_order": "none"}, "structure": {"cell": {"a": 9.113, "c": 9.686}, "sites": [["Tl", "4e", 0, 0, 0.2968], ["Tl", "8h", 0.1014, 0.3078, 0], ["S", "2a", 0, 0, 0], ["I", "8g", 0.1661, 0.6661, 0.25]], "relaxed_in": "HSEsol", "starting_structure": "a measured one from the Crystallography Open Database", "before_relaxation": {"space_group": "P4/mnc", "cell": {"a": 9.176, "c": 9.588}, "sites": [["Tl", "4e", 0, 0, 0.2984], ["Tl", "8h", 0.1076, 0.3101, 0], ["S", "2a", 0, 0, 0], ["I", "8g", 0.1623, 0.6623, 0.25]]}}, "measured": ["Measured at an unlisted temperature: a = 9.176 Å and c = 9.588 Å (Nguyen et al., Chemistry of Materials, 2013; COD 4001792). The relaxed volume is 0.4% smaller. In the measured cell, the relaxed fractional coordinates put every atom within 0.07 Å of its measured place."], "notes_on_the_results": {"notes": ["Relaxed Tl₆SI₄: space group P4/mnc, 22 atoms in the primitive cell, 36.56 Å³ per atom, 7.29 g/cm³", "Neighbours: Tl1 has 1 S at 2.88 Å and 4 I at 3.43 Å. Tl2 has 1 S at 2.95 Å, 6 I (2 at 3.44, 2 at 3.47 and 2 at 4.11 Å) and 5 Tl (1 at 3.96, 2 at 4.12 and 2 at 4.18 Å). S has 6 Tl (2 at 2.88 and 4 at 2.95 Å). I has 8 Tl (6 at 3.43 to 3.47 and 2 at 4.11 Å). The shortest Tl–Tl distance is 3.94 Å.", "Formation energy: −0.594 eV per atom, from hcp Tl (space group P6_3/mmc), orthorhombic S₈ (space group Fddd) and solid I₂ (space group Cmce).", "Magnetism: no moments.", "r²SCAN had relaxed the crystal to 38.80 Å³ per atom.", "Band gap (HSEsol): 1.93 eV, direct, at Γ. Spin–orbit coupling, which is left out, may narrow this gap. In our tests on 202 insulators with thallium, pooled over methods from PBE and r²SCAN to hybrids and G₀W₀, it took 0.15 eV off the gap in the median, and up to 1.0. On this structure r²SCAN's gap is 1.80 eV, and direct."]}, "run_times": {"this_calculation": ["r²SCAN single point, 3 runs (22 atoms): from 7 s (8 k-points) to 27 s (3×3×3 k-mesh, spin-polarised) on 4 vCPUs (AMD EPYC), summing to 50 s.", "r²SCAN relaxation, 2 runs (22 atoms): 20 s (54 k-points, 2 steps) and 21 s (3×3×3 k-mesh, 5 steps) on 16 vCPUs (Intel Xeon).", "HSEsol relaxation (22 atoms, 8 k-points, 6 steps): 7.6 min on 32 vCPUs (AMD EPYC).", "r²SCAN single point with band energies (22 atoms, 3×3×3 k-mesh, bands at 52 k-points): 16 s on 16 vCPUs (AMD EPYC).", "r²SCAN single point with band energies (22 atoms, 3×3×3 k-mesh, bands at 5 k-points): 11 s on 4 vCPUs (AMD EPYC).", "HSEsol single point (22 atoms, 3×3×3 k-mesh): 2.6 min on 32 vCPUs (AMD EPYC).", "Together these used 5.8 vCPU-hours."]}}